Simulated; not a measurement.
{"formula": "LaAuSb", "space_group": "P6_3/mmc", "property": "Raman spectrum", "method": {"name": "harmonic modes at Γ, from force constants by displacements in r²SCAN+rVV10", "program": "The DFT code, with our own scripts for the modes and their symmetries", "known_error": "In our tests on 8 metals, half of 23 measured Raman lines were met within 2.1%, but three were 13 to 15% off."}, "notes": ["Only a few kinds of bond are examined in naming a mode's motion, so it may also stretch others.", "The lines' areas aren't calculated.", "The k-points can move a metal's low modes far: in our tests a denser mesh raised one by half in one metal, and made a large imaginary one real in another.", "The values leave out spin–orbit coupling."], "caution": "Some of these results are doubtful; see the notes after them.", "values": {"lines_allowed_by_symmetry": 7, "strongest_line_cm-1": null, "strongest_line_percent_of_area": null, "strongest_line_efficiency_1e-9_per_cm_per_sr": null, "total_efficiency_1e-9_per_cm_per_sr": null, "lines": [{"frequency_cm-1": 35, "symmetry": "E2g", "kinetic_energy_and_motion": "Au 61%, La 20%, Sb 19%"}, {"frequency_cm-1": 68, "symmetry": "E1g", "kinetic_energy_and_motion": "Au 79%, Sb 21%"}, {"frequency_cm-1": 76, "symmetry": "A1g", "kinetic_energy_and_motion": "Au 100%"}, {"frequency_cm-1": 111, "symmetry": "A1g", "kinetic_energy_and_motion": "Sb 100%"}, {"frequency_cm-1": 131, "symmetry": "E2g", "kinetic_energy_and_motion": "La 78%"}, {"frequency_cm-1": 134, "symmetry": "E1g", "kinetic_energy_and_motion": "Sb 79%, Au 21%; stretches Au–Sb"}, {"frequency_cm-1": 134, "symmetry": "E2g", "kinetic_energy_and_motion": "Sb 70%, Au 28%; stretches Au–Sb"}], "optical_modes_by_where_symmetry_allows_them": {"Raman": "2A1g + 2E1g + 3E2g", "infrared": "3A2u + 3E1u", "neither Raman nor infrared": "3B1g + 3B2u + 3E2u"}}, "structure": {"cell": {"a": 4.662, "c": 16.991}, "sites": [["La", "2a", 0, 0, 0], ["La", "2b", 0, 0, 0.25], ["Au", "4f", "1/3", "2/3", 0.1611], ["Sb", "4f", "1/3", "2/3", 0.6115]], "relaxed_in": "r²SCAN+rVV10", "starting_structure": "a measured one from the Crystallography Open Database"}, "ground_state": {"method": "r²SCAN+rVV10", "program": "dft", "energy_above_hull_meV_per_atom": 4, "magnetic_order": "none"}, "notes_on_the_results": {"notes": ["In r²SCAN+rVV10 the crystal has no gap, so any laser would be in resonance.", "A separate calculation of its harmonic spectrum, by frozen waves, found no imaginary mode at its own wavevectors."]}, "run_times": {"this_property": ["r²SCAN+rVV10 finite-difference Γ-point phonons with their ground state (12 atoms, 363 k-points): 5.8 min on 16 vCPUs (AMD EPYC)."]}}